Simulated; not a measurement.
{"formula": "Ga3AlO6", "space_group": "P-1", "property": "point defect", "of": {"defect": "interstitial O"}, "method": {"name": "HSE06 supercell at one k-point, with the atoms held where r²SCAN left them after a search in PBEsol, and corrected for its size, with a higher spin's energy counted from its closed shell's by a second code", "program": "VASP 6.6.1, with our DFT code for the band gap and the permittivities, our DFT code for the energy of a higher spin against its closed shell, and pydefect 0.10.1 for the correction", "known_error": "This sort of defect wasn't checked systematically, but donors' levels deeper than 0.1 eV were 0.3 eV from measured ones on average, and anion vacancies' 0.5 eV. None of those checks against measurement had a state whose energy was counted from its closed shell's by a second code, as one is here."}, "notes": ["Charges from +2 to −2 were calculated, in a supercell of 100 atoms whose images lie 10.4 Å apart. There, at one mean-value k-point, away from Γ, VASP relaxed 16 defect structures with PBEsol, and then, with r²SCAN, the best at each charge that the defect held. A relaxation stops, often at its first step in the second functional, once it is predicted to gain under 4 meV more in the first or 8 meV in the second, and that gain is counted. One that runs out of steps may have up to 50 meV left. The size correction (after Kumagai and Oba) uses a static permittivity of 9.2 to 11.9 by axis.", "The remaining notes are on the crystal's structure and ground state.", "The gap in r²SCAN is typically 20 to 30% too narrow, by our tests."], "caution": "Some of these results are doubtful; see the notes after them.", "values": {"host_band_gap_eV": 4.63, "stable_charges": [2, 1, 0, -2], "transition_levels": [{"charges": "+2/+1", "above_valence_band_eV": 0.4, "below_conduction_band_eV": 4.23}, {"charges": "+1/0", "above_valence_band_eV": 1.19, "below_conduction_band_eV": 3.44}, {"charges": "0/-2", "above_valence_band_eV": 3.28, "below_conduction_band_eV": 1.35}]}, "structure": {"cell": {"a": 6.001, "b": 6.244, "c": 6.498, "alpha": 71.31, "beta": 62.51, "gamma": 76.06}, "sites": [["Ga", "2i", 0.0764, 0.3186, 0.1892], ["Ga", "2i", 0.1054, 0.1787, 0.7049], ["Ga", "2i", 0.401, 0.8149, 0.2957], ["Al", "2i", 0.4206, 0.6808, 0.8207], ["O", "2i", 0.0618, 0.6551, 0.0613], ["O", "2i", 0.1294, 0.9929, 0.248], ["O", "2i", 0.2335, 0.3286, 0.3884], ["O", "2i", 0.2851, 0.6709, 0.6145], ["O", "2i", 0.3706, 0.998, 0.7633], ["O", "2i", 0.4497, 0.352, 0.9365]], "relaxed_in": "r²SCAN", "starting_structure": "an ordered model of a disordered alloy, made by putting other elements into a structure from the Materials Project or the Crystallography Open Database and relaxing it with the learned potential PET-OMat"}, "ground_state": {"method": "r²SCAN", "program": "our DFT code", "energy_above_hull_meV_per_atom": 3, "magnetic_order": "none"}, "notes_on_the_results": {"notes": ["VASP then ran HSE06 on five of the defect's structures and on the perfect cell, with the atoms held. Those are the states that were stable in r²SCAN or might become so, and the hybrid hasn't tested any other charge. The valence-band top is the perfect cell's highest level, moved by r²SCAN's step from its k-point to the true top, and the gap of 4.6 eV is HSE06's by our DFT code.", "As the Fermi level rises through the gap, the defect's charge goes from +2 to +1, then 0, then −2. (+2/+1) lies 0.40 eV above the valence-band top and 4.23 eV below the conduction-band bottom. (+1/0) lies 1.19 eV above the valence-band top and 3.44 eV below the conduction-band bottom. (0/−2) lies 3.28 eV above the valence-band top and 1.35 eV below the conduction-band bottom. It takes more than one electron at once (negative U), and there the charge −1 lies 0.21 eV higher.", "At a charge of −2, it has 4 Ga at 2.01 to 2.09 Å and 3 O at 2.36 Å, and one O atom has moved 0.9 Å away from it. At a charge of 0, it has 1 O at 1.47 Å. At a charge of +1, with one unpaired electron and 84% of the atoms' spin on two O, it has 1 O at 1.37 Å. At a charge of +2, with two unpaired electrons and 79% of the atoms' spin on two O, it has 1 O at 1.26 Å, and one Ga atom has moved 1.1 Å away from it.", "Where a closed shell's last filled and first empty orbitals lay close in energy and were at least partly localised, our DFT code relaxed it in r²SCAN both without spin and as a triplet. For the charge of +2, where they lay 0.12 eV apart, the triplet was then relaxed in VASP too, and there it lies 0.49 eV lower than the closed shell, and so takes its place. Our DFT code then ran HSE06 on both spins, each held at its own structure in r²SCAN. The higher spin's energy is VASP's for the closed shell plus our DFT code's difference, and its atoms' spins are our DFT code's, by Hirshfeld's partition. In HSE06 the triplet at +2 is 1.23 eV lower than the closed shell, and takes its place. No state with opposed spins and no net moment was sought.", "At a charge of +2, HSE06 leaves a force of 2.6 eV/Å, net of any in the perfect cell, on an atom, so that state might gain up to some tenths of an eV by relaxing.", "Each charge's spin was chosen in PBEsol, unless a triplet was run as above, and at a k-point that splits degenerate levels, so a higher one may be the true one. Only its likeliest places were calculated, so a lower one may have been missed. Only the nearest neighbours are listed, so longer bonds may be left out.", "In the study in r²SCAN, the last hole at a charge of +2 is bound hardly more deeply, if at all, than one that traps itself in the perfect crystal, which gains 0.68 eV with its self-interaction avoided. So it may belong or pass to the host, and that charge may not be stable. HSE06 often makes so wide a gap too narrow, by a few tenths of an eV or, in the widest, by over 2 eV, so levels may lie further from one edge or both than is given, and one just inside the true gap may be missed."]}, "run_times": {"this_property": ["Our DFT code, r²SCAN single point (20 atoms, 48 k-points): 13 s on 4 vCPUs (AMD EPYC).", "Our DFT code, HSE06 single point with band energies (20 atoms, 3×3×3 k-mesh, bands at 2 k-points): 47 s on 16 vCPUs (AMD EPYC).", "Our DFT code, r²SCAN single point with band energies (20 atoms, 100 k-points, bands at 4 k-points): 10 s on 16 vCPUs (AMD EPYC).", "Our DFT code, r²SCAN DFPT Γ-point phonons, permittivity and Born charges with their ground state (20 atoms, 48 k-points, further k-points of its own for the field's response): 53 s on 16 vCPUs (AMD EPYC).", "pydefect, finite-size charge corrections, 22 runs: 2 to 4 s each on 4 vCPUs, summing to 56 s.", "Our DFT code, r²SCAN relaxation of a supercell's atoms, to compare its spins, 2 runs (101 atoms, 1 k-point): 4.6 min (5 steps) and 22 min (spin-polarised, 28 steps) on 4 vCPUs (Intel Xeon).", "Our DFT code, HSE06 single point of a supercell, to compare its spins, 2 runs (101 atoms, 1 k-point): 5.9 min and 22 min (spin-polarised) on 4 vCPUs (Intel Xeon).", "Its runs, timed or not, include those on the perfect crystal, and the semilocal search for the defect's structures."]}}